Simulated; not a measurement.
{"formula": "ZrTiAu2Ge4", "space_group": "P4mm", "property": "electric field gradients and quadrupole couplings", "method": {"name": "r²SCAN", "program": "dft", "known_error": "These runs use's own PAW data, which differ from the ground state's."}, "notes": ["The gradients are for atoms at rest. Vzz is the tensor's principal value of largest size. A coupling is the size of eQVzz/h, for the isotope's tabulated quadrupole moment Q (Stone, IAEA, INDC(NDS)-0833, 2021). A site's number counts its element's sites in the structure's order.", "Spin–orbit coupling is left out, which can move the gradients at and beside Au. In our tests it moved some heavy elements' by next to nothing, and Bi's in Bi₂Se₃ by over half."], "caution": "Some of these results are doubtful; see the notes after them.", "structure": {"cell": {"a": 3.871, "c": 9.306}, "sites": [["Zr", "1a", 0, 0, 0], ["Ti", "1b", 0.5, 0.5, 0.4509], ["Au", "2c", 0.5, 0, 0.7174], ["Ge", "1a", 0, 0, 0.509], ["Ge", "1b", 0.5, 0.5, 0.9299], ["Ge", "2c", 0.5, 0, 0.2348]], "relaxed_in": "r²SCAN", "starting_structure": "a calculated one from the Open Quantum Materials Database"}, "values": {"sites": {"Zr": {"Vzz_1e21_V_per_m2": 1.58, "asymmetry": 0.0, "isotope": "91Zr", "quadrupole_coupling_size_MHz": 6.71, "highest_NQR_line_MHz": 2.01}, "Ti": {"Vzz_1e21_V_per_m2": -1.18, "asymmetry": 0.0, "isotope": "49Ti", "quadrupole_coupling_size_MHz": 7.07, "highest_NQR_line_MHz": 1.52}, "Au": {"Vzz_1e21_V_per_m2": 7.79, "asymmetry": 0.26, "Vzz_axis": "along c", "isotope": "197Au", "quadrupole_coupling_size_MHz": 103, "highest_NQR_line_MHz": 52.1}, "Ge1": {"Vzz_1e21_V_per_m2": 13.4, "asymmetry": 0.0, "isotope": "73Ge", "quadrupole_coupling_size_MHz": 63.7, "highest_NQR_line_MHz": 10.6}, "Ge2": {"Vzz_1e21_V_per_m2": 17.1, "asymmetry": 0.0, "isotope": "73Ge", "quadrupole_coupling_size_MHz": 80.9, "highest_NQR_line_MHz": 13.5}, "Ge3": {"Vzz_1e21_V_per_m2": -9.53, "asymmetry": 0.2, "isotope": "73Ge", "quadrupole_coupling_size_MHz": 45.2, "highest_NQR_line_MHz": 7.5}}}, "ground_state": {"method": "r²SCAN", "program": "dft", "energy_above_hull_meV_per_atom": 113, "magnetic_order": "none"}, "notes_on_the_results": {"notes": ["By Löwdin's projections in the DFT code, Au's d orbitals hold 9.64 electrons, and dxy + dx²−y² − (dxz + dyz)/2 − dz² is +0.03, with z along the axis of Vzz. These counts move charge from anions to cations, so they compare only between sites with like neighbours, and to about 0.03 electron. A positive imbalance makes Vzz more positive, but uneven p orbitals, which aren't counted, often outweigh it.", "The gradient at Au is less sure than the known error says. Those of linear gold(I) were 11 to 38% too small, and those of square-planar gold(III) up to 1.9 mm/s off, most of all where the measured one is near zero.", "At Zr, Ti, Ge1, Ge2 and Ge3, a coarser mesh of k-points may change the gradient by up to a quarter, or by 0.04 × 10²¹ V/m² where it is small."]}, "run_times": {"this_property": ["r²SCAN single point with electric field gradients (8 atoms, 2,700 k-points): 62 s on 4 vCPUs (Intel Xeon).", "r²SCAN single point with electric field gradients on a coarser k-mesh as a check (8 atoms, 1,352 k-points): 26 s on 4 vCPUs (Intel Xeon).", "r²SCAN single point (8 atoms, 648 k-points): 34 s on 4 vCPUs (AMD EPYC).", "Together these used 8.1 vCPU-minutes."]}}